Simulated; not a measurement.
{"what": "The passage of one Al atom through graphene with a single C vacancy.", "series": ["Metals through graphene with a single C vacancy (the metal changes)", "Al through graphene with a single C vacancy, under biaxial tension (the strain changes)", "Al through openings in graphene (the opening changes)"], "method": "Plane-wave PAW DFT in our DFT code, with a smooth cutoff about 390 eV, Gaussian smearing of 0.05 eV, a dipole correction and a search for lower electronic states at each minimum and top. Structures, and every value that names no other method, are from r²SCAN+rVV10 on a shifted 2×2 k-mesh, at its own lattice constant. The values of HSE06+rVV10, rev-vdW-DF2, RPBE are single points at those structures, and not their own minima or saddles. HSE06's rVV10 has our DFT code's own fitted damping. RPBE has no dispersion. Each value under energies includes the change that r²SCAN+rVV10 gave on a shifted 4×4 k-mesh. The periodic cell is neutral, with one guest, and the sheet free-standing, with no substrate, metal film or field. Energies are static, with no zero-point or thermal terms, and with collinear spin and no spin–orbit coupling.", "search": "The learned potential PET-MAD-S 1.6 proposed the structures: it dropped the atom on up to ten spots of each face (or of one, where they're alike) and put it at 16 random places in the sheet, all within 2.3 Å of the defect's middle, and relaxed 11 ways through, of which 1 had its minima relaxed in DFT. The minima and tops given here were then relaxed in r²SCAN+rVV10, with every atom free and the cell fixed, the tops by a climbing elastic band. The atom was also dropped into the widest channel in r²SCAN+rVV10 itself. The path is the lowest over all those hops, which may be joined through copies by symmetry. Hops that looked far lower than the highest weren't climbed. No path was tried on which the atom stays behind in place of one of the sheet's, so a lower route may exist.", "lab_check": "The barriers are unchecked, as we found no measured one for a metal's passage through a known opening. Against related measurements, mostly on supported sheets or bulk crystals, r²SCAN+rVV10 missed two of our marks. Taking a top under the free atom's energy plus 0.3 eV as passable, it gave 4 of 5 reported outcomes (3 of them inferred with DFT's help), but not the only one that was blocked, Au at bilayer silica. For K on graphene it gave a binding 46% (0.46 eV) stronger, and a height just over 7% lower, than those on graphite, against marks of 25% and 7%. It met our marks on 6 bond lengths in graphene's holes (1.2% off on average; 4 are EXAFS fits of N-doped carbon powders) and on adatoms' sites and magnetism (5 of 6 right, but not Co's site).", "known_errors": "The search can miss a lower path or minimum. A second one, with other random starts and twice the effort, moved 5 of 58 random cases' barriers by over 0.1 eV: one down by 0.4 eV (53%), and four up by 8 to 14%. Another learned potential led DFT to a barrier over 0.1 eV lower in 2 of 27 (by 4 to 5%), and to such a deeper minimum in 1 of 28 (by 7% of its binding). Cells about twice as large moved 10 barriers by 0.05 eV on average (1.5% of their mean, but 45% of the smallest), and their binding energies by up to 7%, though the cases that depend most on the k-mesh weren't among them. In 4 cases VASP, on the same structures, differed by up to 0.02 eV in the barrier (at most 8%) and up to 0.13 eV in the binding energy (29% of that one).", "definitions": "A minimum counts if the guest has pulled none of the sheet's atoms from its place and lies within 3.1 Å of the defect's axis, or else only where no other was found. A landing is the lowest such one that an atom dropped from that side relaxed into, which can lie within the sheet, or at which the proposed paths stopped at over 0.5 Å from the middle on that side, if the way from there has the same top. A barrier is the path's top over that landing, so it leaves out the energy to get away again afterwards. The binding energy is the free atom's and the empty sheet's, less that of the deepest minimum that counts, which needn't lie on the path. A height is over the sheet's middle plane, as that lies about the atom. The solid metal is fcc Al.", "empty_sheet": {"cell": "C71", "unstrained_lattice_constant_A": 2.455, "faces_are_alike": true, "widest_straight_channel_radius_to_the_nuclei_A": 1.4, "buckling_A": 0.01, "cell_moment_muB": {"r²SCAN+rVV10": 2.0, "HSE06+rVV10": 2.0, "rev-vdW-DF2": 1.86, "RPBE": 1.96}, "work_function_of_the_upper_face_eV": 4.51, "about": "This is the lowest form that was found from starts near the plain cut. One whose atoms have hopped to other sites could be lower.", "largest_move_as_the_opening_relaxed_A": 0.2}, "free_atom_moment_muB": {"r²SCAN+rVV10": 1.0, "HSE06+rVV10": 1.0, "rev-vdW-DF2": 1.0, "RPBE": 1.0}, "outcome": "In r²SCAN+rVV10 the opening holds the atom 4.5 eV more tightly than the perfect sheet does, so getting away costs more than passing.", "energies": {"barrier_from_above_eV": {"r²SCAN+rVV10": 1.38, "HSE06+rVV10": 1.24, "rev-vdW-DF2": 1.6, "RPBE": 1.74}, "binding_energy_eV": {"r²SCAN+rVV10": 5.59, "HSE06+rVV10": 5.71, "rev-vdW-DF2": 5.41, "RPBE": 4.9}, "top_over_the_free_atom_eV": {"r²SCAN+rVV10": -4.21, "HSE06+rVV10": -4.47, "rev-vdW-DF2": -3.81, "RPBE": -3.16}, "deepest_minimum_over_the_solid_metal_eV": {"r²SCAN+rVV10": -1.86}, "top_over_the_solid_metal_eV": {"r²SCAN+rVV10": -0.47}, "deepest_minimum_over_an_adatom_on_the_perfect_sheet_eV": {"r²SCAN+rVV10": -4.52, "HSE06+rVV10": -4.58, "rev-vdW-DF2": -4.27, "RPBE": -4.25}, "top_over_an_adatom_on_the_perfect_sheet_eV": {"r²SCAN+rVV10": -3.13, "HSE06+rVV10": -3.33, "rev-vdW-DF2": -2.67, "RPBE": -2.51}}, "agreement": {"barrier_from_above": "The 4 functionals span 0.50 eV (36% of r²SCAN+rVV10's value), and agree on the sign.", "binding_energy": "The 4 functionals span 0.81 eV (14% of r²SCAN+rVV10's value), and agree on the sign.", "top_over_the_free_atom": "The 4 functionals span 1.31 eV (31% of r²SCAN+rVV10's value), and agree on the sign."}, "rates": {"about": "log₁₀ of the passages a second of an atom at the upper landing, by Arrhenius's law with an assumed, and not calculated, attempt frequency of 10¹³ per second. It leaves out getting away on the far side, and the atom's leaving by easier ways.", "at_100_C": {"r²SCAN+rVV10": -5.6, "HSE06+rVV10": -3.7, "rev-vdW-DF2": -8.6, "RPBE": -10.5, "spread_in_decades": 6.8}, "at_400_C": {"r²SCAN+rVV10": 2.7, "HSE06+rVV10": 3.7, "rev-vdW-DF2": 1.0, "RPBE": 0.0, "spread_in_decades": 3.7}}, "landing_from_above": {"height_A": 1.12, "nearest_neighbours_A": {"C": [1.84, 1.84, 1.84]}, "guest_hirshfeld_moment_muB": 0.0, "guest_bader_charge_e": 2.22, "largest_move_of_a_sheet_atom_A": 0.93, "cell_moment_muB": {"r²SCAN+rVV10": 0.0, "HSE06+rVV10": 0.0, "rev-vdW-DF2": 0.0, "RPBE": 0.0}, "work_function_of_the_upper_face_eV": 4.53}, "top_of_the_path": {"height_A": -0.0, "nearest_neighbours_A": {"C": [1.75, 1.75, 1.75]}, "guest_hirshfeld_moment_muB": 0.06, "guest_bader_charge_e": 2.38, "largest_move_of_a_sheet_atom_A": 0.84, "cell_moment_muB": {"r²SCAN+rVV10": 1.0, "HSE06+rVV10": 1.0, "rev-vdW-DF2": 0.0, "RPBE": 0.73}, "work_function_of_the_upper_face_eV": 4.46, "energy_of_bending_the_sheet_alone_eV": 2.17}, "path": {"about": "From above to below, in r²SCAN+rVV10, without the finer mesh. Energies count from the landing from above, and the images' include the smearing's entropy.", "steps": [{"minimum_eV": 0.0, "height_A": 1.12, "nearest_neighbours_A": {"C": [1.84, 1.84, 1.84]}}, {"hop": "climbed", "top_eV": 1.32, "images_height_A": [1.12, 1.05, -0.0, -1.05, -1.12], "images_eV": [0.0, 0.44, 1.37, 0.46, 0.0], "images_cell_moment_muB": [0, 0, 0, 0, 0]}, {"minimum_eV": 0.0, "height_A": -1.12, "nearest_neighbours_A": {"C": [1.84, 1.84, 1.84]}}], "crosses_this_far_from_the_axis_A": 0.1}, "structures": {"about": "Cartesian positions in Å, from r²SCAN+rVV10, of the guest and of 24 of the sheet's atoms about its way.", "cell": [[14.728, 0.0, 0.0], [-7.364, 12.755, 0.0], [0.0, 0.0, 14.0]], "empty": ["C 1.19 -0.51 0.00", "C -1.14 1.99 0.00", "C 0.15 1.29 0.00", "C -1.18 3.46 0.00", "C 1.15 -1.98 0.00", "C 2.40 -2.75 0.00", "C 2.46 0.05 0.00", "C 3.68 -0.68 0.00", "C 1.28 2.10 0.00", "C 2.53 1.46 0.00", "C 0.02 4.21 0.00", "C 1.25 3.53 0.00", "C 3.66 -2.09 0.00", "C 3.73 2.15 0.00", "C -3.73 -0.74 0.00", "C -3.72 -2.15 0.00", "C -2.50 -2.86 0.00", "C -2.50 -0.04 0.00", "C -1.37 -0.79 0.00", "C -3.65 2.10 0.00", "C -2.43 1.38 0.00", "C 0.00 -4.21 0.00", "C -1.28 -2.15 0.00", "C -0.02 -2.79 0.00"], "landing_from_above": ["Al -0.01 0.00 1.63", "C 1.43 -0.83 0.84", "C -1.24 2.21 0.46", "C 0.00 1.66 0.84", "C -1.24 3.57 0.08", "C 1.29 -2.18 0.48", "C 2.48 -2.86 0.11", "C 2.53 -0.03 0.48", "C 3.72 -0.71 0.11", "C 1.24 2.21 0.47", "C 2.47 1.43 0.41", "C 0.00 4.27 -0.02", "C 1.24 3.57 0.08", "C 3.70 -2.13 0.01", "C 3.67 2.12 0.12", "C -3.71 -0.71 0.08", "C -3.70 -2.13 -0.02", "C -2.48 -2.86 0.09", "C -2.53 -0.03 0.46", "C -1.44 -0.83 0.84", "C -3.67 2.12 0.10", "C -2.47 1.43 0.40", "C 0.00 -4.24 0.12", "C -1.29 -2.18 0.47", "C 0.00 -2.86 0.41"], "top_of_the_path": ["Al -0.08 0.05 0.00", "C 1.43 -0.83 0.00", "C -1.26 2.21 -0.31", "C -0.05 1.64 -0.73", "C -1.25 3.60 -0.19", "C 1.30 -2.18 0.25", "C 2.51 -2.89 0.16", "C 2.54 -0.04 -0.25", "C 3.75 -0.73 -0.16", "C 1.22 2.20 -0.56", "C 2.46 1.41 -0.44", "C 0.00 4.28 -0.24", "C 1.24 3.59 -0.35", "C 3.72 -2.15 0.00", "C 3.67 2.12 -0.33", "C -3.75 -0.72 0.18", "C -3.71 -2.14 0.24", "C -2.49 -2.87 0.35", "C -2.54 -0.01 0.31", "C -1.45 -0.77 0.73", "C -3.69 2.13 0.00", "C -2.47 1.43 0.00", "C 0.00 -4.24 0.33", "C -1.29 -2.16 0.56", "C 0.01 -2.84 0.44"]}, "run_times": ["relaxation with r²SCAN+rVV10 in our DFT code (2 atoms): 4 s on 8 vCPUs (AMD EPYC).", "starting structures, relaxed by the learned potential PET-MAD-S 1.6 (71 atoms): 60 s on 4 vCPUs (AMD EPYC).", "r²SCAN+rVV10 relaxations in our DFT code, with searches for lower electronic states, 17 runs (71 to 72 atoms): 102 to 320 s each on 16 vCPUs (AMD EPYC).", "a search for resting places and paths, by the learned potential PET-MAD-S 1.6 (72 atoms): 698 s on 8 vCPUs (AMD EPYC).", "r²SCAN+rVV10 climbing elastic band in our DFT code, with a search for lower electronic states at its top, 2 runs (72 atoms): 174 to 176 s each on 16 vCPUs (AMD EPYC).", "single points in our DFT code, with searches for lower electronic states, by r²SCAN+rVV10, rev-vdW-DF2, RPBE, 4 runs (1 to 72 atoms): 145 to 377 s each on 16 vCPUs (AMD EPYC).", "HSE06+rVV10 single point in our DFT code, started from r²SCAN+rVV10's, with searches for lower electronic states, 4 runs (1 to 72 atoms): 18 to 37 s each on one H200.", "single points in our DFT code, with searches for lower electronic states, by r²SCAN+rVV10 (71 atoms): 74 s on 16 vCPUs (AMD EPYC).", "r²SCAN+rVV10 relaxation of the solid metal in our DFT code (1 atoms): 6 s on 8 vCPUs (AMD EPYC)."]}